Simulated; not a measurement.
{"formula": "Ta3MoS8", "space_group": "Cm", "property": "magnetic ground state among collinear orders", "method": {"name": "r²SCAN+rVV10", "program": "dft", "known_error": "On metals with no moment on V to Ni or in an f shell in our tests, it told rightly whether a magnet has a net moment or is an antiferromagnet in 4 of 7, gave moments to 7 of 18 that have no magnetic order, and made weak magnets' moments several times too large. Its competing phases and elements may have used any of our builds. Put on one zero, their energies agreed within 0.13 meV per atom in nine of ten, but about one magnetic run in fifty ended in another state."}, "notes": ["The moments are spins alone, and a site's is that within a sphere whose radius is about 0.4 of its atom's shortest bond.", "A label such as Ta1 counts that element's sites, in the structure's order.", "The values with spin–orbit coupling rest on a further run, with no atom moved and the spins started along c. All the others leave it out.", "The magnetic orders were compared without spin–orbit coupling, which is strong on Ta, and can change which is lowest.", "r²SCAN+rVV10 can give a metal moments that are too large, or that the real one lacks, and can choose the wrong order."], "caution": "Some of these results are doubtful; see the notes after them.", "structure": {"cell": {"a": 24.532, "b": 3.295, "c": 5.704, "beta": 94.47}, "sites": [["Ta", "2a", 0, 0, 0], ["Ta", "2a", 0.2502, 0, 0.7447], ["Ta", "2a", 0.4999, 0, 0.5018], ["Mo", "2a", 0.7503, 0, 0.2501], ["S", "2a", 0.0638, 0, 0.3541], ["S", "2a", 0.1883, 0, 0.0645], ["S", "2a", 0.3124, 0, 0.106], ["S", "2a", 0.4358, 0, 0.8114], ["S", "2a", 0.5644, 0, 0.8545], ["S", "2a", 0.6872, 0, 0.5574], ["S", "2a", 0.8135, 0, 0.5997], ["S", "2a", 0.9362, 0, 0.3109]], "relaxed_in": "r²SCAN+rVV10", "starting_structure": "a calculated one from the Materials Project"}, "values": {"magnetic_order": "antiferromagnetic", "kind_of_order_is_decided_in_this_method": true, "net_moment_μB_per_formula_unit": 0.0, "site_moments_μB": {"Ta1": [0.32, -0.32], "Ta3": [0.09, -0.09]}, "with_spin_orbit": {"sizes_of_spin_moments_μB": {"Ta": {"from": 0.0, "to": 0.31}}}, "without_it_on_the_same_k_points": {"sizes_of_spin_moments_μB": {"Ta": {"from": 0.0, "to": 0.31}}}, "list_of_orders": [{"order": "the ground state's order (spins opposed in all of the Ta1–Ta1 pairs at 5.71 Å)", "energy_meV_per_magnetic_atom": -27}, {"order": "spins opposed in all of the Ta3–Ta3 pairs at 5.71 Å", "energy_meV_per_magnetic_atom": -27}, {"order": "parallel spins (0.3 μB on Ta)", "energy_meV_per_magnetic_atom": 0}]}, "ground_state": {"method": "r²SCAN+rVV10", "program": "dft", "energy_above_hull_meV_per_atom": 7}, "notes_on_the_results": {"notes": ["By their coarse meshes of k-points, the list's energies can be several meV off.", "Spins are parallel out to 3.29 Å, and opposed in all of the Ta1–Ta1 pairs at 5.70 Å and in 2/3 at 6.59 Å.", "This is the lowest state found from 13 collinear starts. The list's distances and energies, per magnetic atom, are from rougher runs with fewer k-points, on the structure relaxed from parallel spins. With the two compared states relaxed and with the full k-points, this state lies 33 meV per magnetic atom below parallel spins. The list leaves out further states, from +0.2 up. The atoms that count as magnetic here are 1/3 of the Ta."]}}